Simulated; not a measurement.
{"formula": "ScTa2Ru5B2", "space_group": "Cmmm", "property": "optical response and colour of a metal", "method": {"name": "r²SCAN", "program": "dft", "known_error": "In our tests on 21 metals, its reflectance near 633 nm missed the measured one by 4 percentage points in the median, but by 19 to 28 in copper, TiN and AuAl₂, and in an earlier test by 38 in VN."}, "notes": ["The spectrum is that of independent particles, without local fields or spin–orbit coupling. The free electrons' damping isn't calculated, but taken as 0.1 eV. The transitions between bands are smeared by 0.1 eV, and their lifetimes, which would smooth peaks and dips, are left out.", "A reflectance is a flat surface's at normal incidence, and the colour is that of its mirror reflection in daylight. They and ε are means over polarisations. The film is free-standing and has that mean ε, and the sunlight is AM1.5G. The sphere is far smaller than the wavelength, and a value for a range is a mean over photon energy.", "The lowest plasmon is taken as the first energy at which ε₁ rises through zero with an ε₂ under 2, or under 5 if that zero is sharp. The strongest peak of energy loss can lie far higher. Over 8 eV ε₁ often grazes zero, so the plasmon can be many eV wide, and another zero could have counted. Its energy hasn't been tested against measurement."], "structure": {"cell": {"a": 13.273, "b": 13.261, "c": 3.051}, "sites": [["Sc", "4i", 0, 0.1747, 0], ["Ta", "4e", 0.25, 0.25, 0], ["Ta", "4g", 0.3238, 0, 0], ["Ru", "2c", 0.5, 0, 0.5], ["Ru", "2d", 0, 0, 0.5], ["Ru", "8q", 0.1077, 0.3281, 0.5], ["Ru", "8q", 0.1816, 0.1031, 0.5], ["B", "4g", 0.1194, 0, 0], ["B", "4i", 0, 0.3769, 0]], "relaxed_in": "r²SCAN", "starting_structure": "a guess, made by putting other elements into another crystal's structure, and relaxing or resizing it with learned potentials"}, "values": {"unscreened_plasma_energy_of_free_electrons_eV": 2.56, "least_unscreened_plasma_energy_over_polarisations_eV": 2.28, "polarisation_of_plasmon_and_onset": "along c", "lowest_plasmon_eV": 22.56, "interband_onset_eV": null, "reflectance_percent": {"450 nm": 56, "550 nm": 55, "633 nm": 54, "650 nm": 54}, "permittivity_at_633_nm": {"ε1": 23, "ε2": 27}, "interband_ε2": {"0.5 eV": 18, "0.75 eV": 9.4, "1 eV": 12, "1.25 eV": 15, "1.5 eV": 19, "2 eV": 27, "3 eV": 28, "5 eV": 16}, "colour_CIELAB": {"L*": 79, "a*": 0, "b*": 0, "C*": 1}, "sunlight_absorbed_by_an_opaque_piece_percent": 48, "daylight_through_a_10_nm_film_percent": 14, "width_of_hyperbolic_range_eV": 0.0, "absorption_of_a_small_sphere_in_water_um2_per_um3": {"400 to 700 nm": 6.6, "700 to 1350 nm": 2.2}, "mean_interband_ε2_from_800_to_2500_nm": 14}, "ground_state": {"method": "r²SCAN", "program": "dft", "energy_above_hull_meV_per_atom": 0, "magnetic_order": "none"}, "notes_on_the_results": {"notes": ["The free electrons' plasma energy is 2.56 eV (2.3 along a, 2.4 along b and 3.0 along c). The plasmon is given for light polarised along c, where the crystal conducts best. That polarisation's ε₁ first rises through zero at 0.54 eV, but with an ε₂ of 13 that is too damped to count as a plasmon. The lowest zero that is sharp, or has little loss, is the plasmon at 22.56 eV.", "Up to 8 eV, the mean ε₂ of the transitions between bands has a local peak of 29 at 2.3 eV. For light polarised along c, the ε₂ of the transitions between bands is already over 1 at 0.3 eV, the lowest energy that is looked at, so no onset is given. A clear window, in which it stays under 1 just above the plasmon, is looked for only where the plasmon lies under 5 eV.", "At 633 nm, depending on the polarisation, it reflects 52% along a, 54% along b and 58% along c, a contrast of 5 points by the unrounded values.", "Between 0.5 and 5 eV, a small sphere of it in water absorbs with its most prominent peak at 0.63 eV, where its cross-section for each volume is 3.8 μm² per μm³ and ε is −1.4 + 14i for the polarisation that absorbs most. By 5 eV that cross-section has risen further, to 33. The sphere's plasmon needs ε₁ near −3.5 and a small ε₂.", "From 3.76 eV to 4.11 eV, ε₁ is negative for one polarisation and positive for another, and that is the widest of several such stretches. But to count as hyperbolic it has to be larger in size than ε₂ in both, and no such range is 0.05 eV wide. Within that stretch it comes nearest at 3.96 eV, where ε is 0.14 + 20i along a, 0.92 + 23i along b and −0.78 + 20i along c."]}, "run_times": {"this_property": ["r²SCAN single point with independent-particle optics (20 atoms, 224 k-points, 112-point k-mesh for the optics, 289 bands, k·p interpolation between the k-points): 2.3 min on 16 vCPUs (Intel Xeon)."]}}